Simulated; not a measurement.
{"formula": "Zr4Ni2N", "space_group": "Fd-3m", "property": "electric field gradients and quadrupole couplings", "method": {"name": "r²SCAN", "program": "our DFT code", "known_error": "In our tests on 74 crystals, 83 quadrupole couplings of various elements lay typically 10% from the measured ones, and within 25% four times in five, though small ones can be far off."}, "notes": ["The gradients are for atoms at rest. Vzz is the tensor's principal value of largest size. A coupling is the size of eQVzz/h, for the isotope's tabulated quadrupole moment Q (Stone, IAEA, INDC(NDS)-0833, 2021). A site's number counts its element's sites in the structure's order.", "The gradient at Ni is less sure than the known error says. In our repeats of gradients over 0.3 × 10²¹ V/m² that passed our other checks, our DFT code's and VASP's sizes differed by over a quarter at 17 of 48 sites of Ni and 12 of 44 of Ir, against 4% of all others."], "caution": "Some of these results are doubtful; see the notes after them.", "structure": {"origin_choice": 2, "cell": {"a": 12.185}, "sites": [["Zr", "16c", 0, 0, 0], ["Zr", "48f", 0.4415, 0.125, 0.125], ["Ni", "32e", 0.2163, 0.2163, 0.2163], ["N", "16d", 0.5, 0.5, 0.5]], "relaxed_in": "r²SCAN", "starting_structure": "a calculated one from the Materials Project"}, "values": {"sites": {"Zr1": {"Vzz_1e21_V_per_m2": 0.59, "asymmetry": 0.0, "isotope": "91Zr", "quadrupole_coupling_size_MHz": 2.51, "highest_NQR_line_MHz": 0.753}, "Zr2": {"Vzz_1e21_V_per_m2": -9.71, "asymmetry": 0.32, "isotope": "91Zr", "quadrupole_coupling_size_MHz": 41.3, "highest_NQR_line_MHz": 12.1}, "Ni": {"Vzz_1e21_V_per_m2": 3.41, "asymmetry": 0.0, "isotope": "61Ni", "quadrupole_coupling_size_MHz": 13.4, "highest_NQR_line_MHz": 6.68}, "N": {"Vzz_1e21_V_per_m2": 0.45, "asymmetry": 0.0, "Vzz_axis": "along ⟨111⟩", "isotope": "14N", "quadrupole_coupling_size_MHz": 0.224, "highest_NQR_line_MHz": 0.168}}}, "ground_state": {"method": "r²SCAN", "program": "our DFT code", "energy_above_hull_meV_per_atom": 37, "magnetic_order": "none"}, "notes_on_the_results": {"notes": ["Among the atoms of N, Vzz lies along 4 different directions.", "By Löwdin's projections, N's p orbital along the axis of Vzz holds 1.40 electrons, and the two across it 1.41 each on average. These counts move charge from anions to cations, so they compare only between sites with like neighbours, and to about 0.03 electron. In our tests an imbalance of under 0.2 electron followed the gradient poorly.", "At Zr1, Zr2 and Ni, a coarser mesh of k-points may change the gradient by up to a quarter, or by 0.04 × 10²¹ V/m² where it is small."]}, "run_times": {"this_property": ["Our DFT code, r²SCAN single point with electric field gradients (28 atoms, 6×6×6 k-mesh): 15 s on 16 vCPUs (AMD EPYC).", "Our DFT code, r²SCAN single point with electric field gradients (28 atoms, 5×5×5 k-mesh): 25 s on 4 vCPUs (AMD EPYC).", "Our DFT code, r²SCAN single point (28 atoms, 6×6×6 k-mesh): 19 s on 16 vCPUs (AMD EPYC).", "Together these used 11 vCPU-minutes."]}}